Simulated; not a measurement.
{"formula": "LuPd2Si", "space_group": "Pnma", "property": "orbital make-up of the electronic states", "method": {"name": "r²SCAN, with Löwdin's projections of the states", "program": "our DFT code", "known_error": "In our tests on 61 crystals, our DFT code and VASP agreed within 0.05 eV on a centre and 1 point on a share nine times in ten, but another choice of orbitals often changes a share by 10 to 60% of itself, and typically moves a centre by 0.1 eV, or by 0.3 for an early metal's d and 0.7 for a metal's p."}, "notes": ["Our DFT code projects the states on free atoms' orbitals, made orthogonal by Löwdin's method, and our own script averages over energy, so counts and shares are approximate.", "A shell's centre is the mean energy of the middle 80% of its filled states, over all its element's atoms, and its marks are the means around their 10% and 90% points. Its count includes its share of the bonds, so a formally empty shell has one too.", "Energies are from the Fermi level, and states are counted down to −12 eV, or −17 for Lu 5d and Si 3p. A shell may have gaps between its marks, so its centre is a mean and needn't be a level. Weight in a distant band can pull a mark far out, and the centre too.", "Densities of states are of both spins, and are converged to about 5%, except beside narrow peaks and in dips. Those at the Fermi level are averaged over about 0.1 eV, so beside a steep edge they take in its tail.", "The rest of the states lies in shells that aren't named, such as most elements' outer s, or in no orbital, as between the atoms. Most metals' empty p shells aren't projected on, so their neighbours' counts and shares take in part of that weight.", "The d shell of Lu is wide enough to take in part of the neighbours' states, so its weight in the filled states and at the Fermi level can be too high.", "r²SCAN puts Lu's filled 4f levels too high, so their centre is too shallow.", "These states are calculated without spin–orbit coupling, which would split Lu 4f."], "structure": {"cell": {"a": 7.158, "b": 6.956, "c": 5.424}, "sites": [["Lu", "4c", 0.0261, 0.25, 0.1393], ["Pd", "8d", 0.1795, 0.0518, 0.5939], ["Si", "4c", 0.3784, 0.25, 0.862]], "relaxed_in": "r²SCAN", "starting_structure": "a calculated one from the Materials Project"}, "values": {"filled_shells": {"Lu 5d": {"electrons_per_atom": 2.0, "centre_eV": -3.09, "lower_mark_eV": -7.4, "upper_mark_eV": -0.5}, "Lu 4f": {"electrons_per_atom": 14.0, "centre_eV": -5.14, "lower_mark_eV": -5.2, "upper_mark_eV": -5.0}, "Pd 4d": {"electrons_per_atom": 9.2, "centre_eV": -3.83, "lower_mark_eV": -5.6, "upper_mark_eV": -2.2}, "Si 3p": {"electrons_per_atom": 3.0, "centre_eV": -3.8, "lower_mark_eV": -6.2, "upper_mark_eV": -0.8}}, "states_at_the_fermi_level_per_eV_per_atom": 0.3, "mean_states_per_eV_per_atom_in_ranges_from_the_fermi_level": {"−1.5 to 0 eV": 0.41, "−0.3 to 0 eV": 0.31, "0 to 0.3 eV": 0.41, "0 to 1.5 eV": 0.41}, "shares_at_the_fermi_level_percent": {"Lu 5d": 32, "Si 3p": 25, "Pd 4d": 24, "the rest": 19}, "states_at_the_fermi_level_per_eV_per_atom_of_its_element": {"Lu 5d": 0.39, "Lu 4f": 0.001, "Pd 4d": 0.14, "Si 3p": 0.31}}, "ground_state": {"method": "r²SCAN", "program": "our DFT code", "energy_above_hull_meV_per_atom": 0, "magnetic_order": "none"}, "notes_on_the_results": {"notes": ["Within 1.5 eV of the Fermi level the density of states, per eV and atom and averaged over about 0.1 eV, is highest (0.52) at +1.00 eV. Within 1.5 eV of the Fermi level it is lowest (0.29) at −0.05 eV."]}, "run_times": {"this_property": ["Our DFT code, r²SCAN single point with density of states (16 atoms, 175 k-points, 1,080-point k-mesh for the density of states): 48 s on 16 vCPUs (AMD EPYC)."]}}